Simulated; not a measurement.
{"formula": "Rh4SnGe3", "space_group": "Pm", "property": "electric field gradients and quadrupole couplings", "method": {"name": "r²SCAN", "program": "dft", "known_error": "In our tests on 74 crystals, 83 quadrupole couplings of various elements lay typically 10% from the measured ones, and within 25% four times in five, though small ones can be far off."}, "notes": ["The gradients are for atoms at rest. Vzz is the tensor's principal value of largest size. A coupling is the size of eQVzz/h, for the isotope's tabulated quadrupole moment Q (Stone, IAEA, INDC(NDS)-0833, 2021). A site's number counts its element's sites in the structure's order.", "Spin–orbit coupling is left out, which can move the gradients at and beside Sn. In our tests it moved some heavy elements' by next to nothing, and Bi's in Bi₂Se₃ by over half."], "caution": "Some of these results are doubtful; see the notes after them.", "values": {"sites": {"Rh1": {"Vzz_1e21_V_per_m2": 6.27, "asymmetry": 0.24}, "Rh2": {"Vzz_1e21_V_per_m2": 6.29, "asymmetry": 0.8}, "Rh3": {"Vzz_1e21_V_per_m2": 4.62, "asymmetry": 0.32}, "Rh4": {"Vzz_1e21_V_per_m2": 5.74, "asymmetry": 0.92}, "Sn": {"Vzz_1e21_V_per_m2": -11.1, "asymmetry": 0.28}, "Ge1": {"Vzz_1e21_V_per_m2": -6.06, "asymmetry": 0.31, "Vzz_axis": "at 46° to its shortest bond (to Rh)", "isotope": "73Ge", "quadrupole_coupling_size_MHz": 28.7, "highest_NQR_line_MHz": 4.75}, "Ge2": {"Vzz_1e21_V_per_m2": -7.36, "asymmetry": 0.37, "Vzz_axis": "towards a neighbouring Rh", "isotope": "73Ge", "quadrupole_coupling_size_MHz": 34.9, "highest_NQR_line_MHz": 5.75}, "Ge3": {"Vzz_1e21_V_per_m2": -7.85, "asymmetry": 0.43, "Vzz_axis": "towards a neighbouring Rh", "isotope": "73Ge", "quadrupole_coupling_size_MHz": 37.2, "highest_NQR_line_MHz": 6.11}}}, "structure": {"cell": {"a": 5.709, "b": 3.486, "c": 6.467, "beta": 90.37}, "sites": [["Rh", "1a", 0, 0, 0], ["Rh", "1a", 0.4901, 0, 0.0752], ["Rh", "1b", 0.0102, 0.5, 0.6121], ["Rh", "1b", 0.4918, 0.5, 0.5133], ["Sn", "1a", 0.8049, 0, 0.3705], ["Ge", "1a", 0.3029, 0, 0.7249], ["Ge", "1b", 0.2027, 0.5, 0.2228], ["Ge", "1b", 0.6991, 0.5, 0.8727]], "relaxed_in": "r²SCAN", "starting_structure": "a calculated one from the Open Quantum Materials Database"}, "ground_state": {"method": "r²SCAN", "program": "dft", "energy_above_hull_meV_per_atom": 46, "magnetic_order": "none"}, "notes_on_the_results": {"notes": ["By Löwdin's projections, Ge1's p orbital along the axis of Vzz holds 0.95 electrons, and the two across it 0.85 each on average; Ge2's p orbital along the axis of Vzz holds 0.96 electrons, and the two across it 0.86 each on average; Ge3's p orbital along the axis of Vzz holds 0.95 electrons, and the two across it 0.84 each on average. These counts move charge from anions to cations, so they compare only between sites with like neighbours, and to about 0.03 electron. In our tests an imbalance of under 0.2 electron followed the gradient poorly.", "At Rh1, Rh2, Rh3, Rh4 and Sn, a coarser mesh of k-points may change the gradient by up to a quarter, or by 0.04 × 10²¹ V/m² where it is small.", "Where the asymmetry is near 1, Vzz's sign and axis say little."]}, "run_times": {"this_property": ["r²SCAN single point with electric field gradients, 2 runs (8 atoms): 33 s (1,430 k-points) and 65 s (3,060 k-points) on 16 vCPUs (AMD EPYC).", "r²SCAN single point (8 atoms, 672 k-points): 24 s on 16 vCPUs (AMD EPYC).", "Together these used 33 vCPU-minutes."]}}